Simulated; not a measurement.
{"formula": "BiSiTe3", "space_group": "P-31m", "property": "surface energy and band edges", "of": {"face": "(1 0 -1 3)", "termination": "Te, with Te at 0.74 Å, half a plane of Si2Te2 at 1.50 Å, Bi at 1.84 Å, Te at 2.27 Å and Te at 3.01 Å beneath it as cut"}, "method": {"name": "r²SCAN+rVV10 on a slab, with HSE06 for the band edges that are marked so", "program": "dft", "known_error": "In our tests on ten faces, ionisation energies were on average 0.4 eV off in HSE06 and 0.8 in r²SCAN, and up to 1.1 and 1.7 too low (MgO), and seven faces' affinities 0.3 and 0.4 eV off on average, and up to 0.9 and 1.2; the surface energy is untested."}, "notes": ["Layers, chains or molecules can stay where the learned potential left them, with forces under the limit, so the outer atoms' moves are unsure.", "The cut isn't flat, but goes round some atoms.", "The cut breaks 2.7 Bi–Te (3.16 Å) bonds per nm², for the two new faces together.", "The slab is bare and stoichiometric. A learned potential (PET-OMat) chose its cut and starting positions, from which r²SCAN+rVV10 relaxed it, with its middle held. A reconstruction may have been missed.", "The remaining notes are on the crystal's structure and ground state.", "The ground state's two gaps alone don't show whether spin–orbit coupling has inverted the bands.", "Without spin–orbit coupling, the gap in r²SCAN+rVV10 of a compound of Pb, Bi or Po can be far wider than the real one, as it is in PbTe and Bi₂Te₃.", "With spin–orbit coupling a gap in r²SCAN+rVV10 is usually too narrow, unless the bands are inverted, so it needn't be nearer the real one than the gap without."], "caution": "Some of these results are doubtful; see the notes after them.", "structure": {"cell": {"a": 7.294, "c": 7.306}, "sites": [["Bi", "2c", "1/3", "2/3", 0], ["Si", "2e", 0, 0, 0.1584], ["Te", "6k", 0.3265, 0, 0.2725]], "relaxed_in": "r²SCAN+rVV10", "starting_structure": "a calculated one, made by putting other elements into a structure from the Materials Project or the Crystallography Open Database and relaxing it with the learned potential PET-OMat", "slab": {"atoms": 80, "thickness_A": 18.2, "surface_cell": {"a": 7.29, "b": 20.63, "gamma": 79.8}}}, "values": {"surface_energy_J_per_m2": 0.27, "ionisation_energy_eV": 5.04, "electron_affinity_eV": 4.1, "ionisation_energy_hse06_eV": 5.19, "electron_affinity_hse06_eV": 4.01, "gap_at_face_eV": 0.95, "tensile_surface_stress_averaged_over_directions_N_per_m": 0.2, "outer_atoms_move_out_from_slab_middle_A": {"Te": -0.07}}, "ground_state": {"method": "r²SCAN+rVV10", "program": "dft", "energy_above_hull_meV_per_atom": 0, "magnetic_order": "none"}, "notes_on_the_results": {"notes": ["The values leave out spin–orbit coupling, which takes the crystal's gap from 0.95 to 0.24 eV, and can move both band edges. If it inverts the bands, the real face may have states that cross the gap."]}, "run_times": {"this_property": ["The learned potential PET-OMat, first guess at the structure, which DFT may not use (10 atoms): 9 s on 4 vCPUs (AMD EPYC).", "The learned potential PET-OMat, screening and relaxations of candidate slabs, 3 runs (at most 128 atoms): from 78 s (1 face) to 4.1 min (14 faces) on 16 vCPUs (AMD EPYC), summing to 7.0 min.", "r²SCAN+rVV10 relaxation in a fixed cell, 8 runs (cell with vacuum): from 10 s (30 atoms, 9 k-points, 2 steps) to 6.2 min (140 atoms, 2 k-points, 10 steps) on 16 vCPUs, summing to 20 min.", "r²SCAN+rVV10 single point, 7 runs: from 8 s (10 atoms, 36 k-points) to 26 s (30 atoms, 9 k-points, cell with vacuum) on 4 vCPUs (AMD EPYC), summing to 1.9 min.", "r²SCAN+rVV10 single point, 7 runs (cell with vacuum): from 23 s (50 atoms, 2 k-points) to 3.5 min (140 atoms, 6 k-points) on 16 vCPUs (AMD EPYC), summing to 11 min.", "r²SCAN+rVV10 single point with band energies, 4 runs (cell with vacuum): from 20 s (30 atoms, 9 k-points, bands at 7 k-points) to 8.4 min (140 atoms, 6 k-points, bands at 9 k-points) on 16 vCPUs (AMD EPYC), summing to 16 min.", "r²SCAN+rVV10 single point with band energies, 2 runs (10 atoms, bands at 1 k-point): 9 s (3×3×3 k-mesh) and 11 s (4×4×4 k-mesh) on 4 vCPUs (AMD EPYC).", "HSE06 single point with band energies (10 atoms, 4×4×4 k-mesh, bands at 2 k-points): 33 s on 16 vCPUs (AMD EPYC).", "HSE06 single point (20 atoms, 4 k-points, cell with vacuum): 1.8 min on 16 vCPUs (AMD EPYC).", "HSE06 single point (50 atoms, 2 k-points, cell with vacuum): 54 min on 32 vCPUs (AMD EPYC).", "Together these used 44 vCPU-hours.", "These runs were for 4 cuts of its faces together."]}}